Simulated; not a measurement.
{"formula": "RbRu2O8", "space_group": "R-3m", "property": "a calculation that gave no result", "of": {"calculation": "magnetocrystalline anisotropy", "settings": {"functional": "r2SCAN", "self-consistent": false}}, "method": {"name": "magnetocrystalline anisotropy, for the crystal as relaxed in r²SCAN", "program": "dft"}, "notes": ["The remaining notes are on the crystal's structure and ground state.", "Without a U, r²SCAN can turn an insulating oxide or halide with moments into a metal.", "r²SCAN can give a metal moments that are too large, or that the real one lacks, and can choose the wrong order."], "caution": "The crystal's structure or ground state is in some doubt; see the notes after the results.", "structure": {"cell": {"a": 5.73, "c": 20.168}, "sites": [["Rb", "3a", 0, 0, 0], ["Ru", "6c", 0, 0, 0.2311], ["O", "6c", 0, 0, 0.1463], ["O", "18h", 0.1608, 0.8392, 0.2604]], "relaxed_in": "r²SCAN", "starting_structure": "a calculated one from the Alexandria database"}, "ground_state": {"method": "r²SCAN", "program": "dft", "energy_above_hull_meV_per_atom": 42, "magnetic_order": "ferromagnetic"}, "notes_on_the_results": {"notes": ["The anisotropy is not settled, since the spins' response to spin–orbit coupling could not be solved.", "The remaining notes are on the crystal's structure and ground state.", "The crystal's relaxation moved far from the starting structure.", "The crystal's relaxation began in space group C2/m with 11 atoms in the primitive cell, and ended within 0.03 Å of the higher symmetry of space group R-3m.", "The ground state's Fermi level lies about 0.2 eV above a gap of about 2.5 eV, with 1 electron between them for every 11 atoms."]}, "run_times": {"this_calculation": ["r²SCAN single point with force-theorem magnetic anisotropy, stopped by an error (11 atoms, 240 k-points, spin-polarised): 23 s on 16 vCPUs (AMD EPYC)."]}}